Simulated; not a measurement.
{"step": "C2H2* → CHC* + H*", "face": "tetragonal MoSi₂(112)", "about": "Part of a network of reactions for the thermal atomic layer deposition of MoSi2 on itself. The slab was cut from the crystal at rev-vdW-DF2's lattice (a = 3.215, c = 7.867 Å), and is 8.3 Å thick, with its lowest 57% of atoms held and Si outermost. In rev-vdW-DF2 it had the lowest surface energy of 19 endings of 9 low-index faces that aren't polar, each in its smallest cell, at chemical potentials midway between those of the film's equilibria with its two neighbouring solids. In rev-vdW-DF2's tests of this slab with Cl, CO and an adatom, a finer k-mesh than the energies' moved an energy of adsorption by up to 0.02 eV (1.8%), a wider cell (where the site was the same) by 0.03 eV (2.3%), and more held layers by 0.09 eV (7.4%), where the percentages are of those energies' mean size. Its outer atoms shift off their symmetric places, in patterns that lie within 0.02 eV a cell of one another. The film is taken to be this form of the crystal, though it may grow in another, or be amorphous.", "method": "Plane-wave PAW DFT in our DFT code. rev-vdW-DF2 made the structures and vibrations, from starts that learned potentials proposed, and r²SCAN+rVV10, optB88-vdW and RPBE are single points on those structures. optB88-vdW is close kin to rev-vdW-DF2, so their agreement shows little, and RPBE has no dispersion, so it binds large fragments too weakly. A star marks what is adsorbed. Each fragment is alone in its cell on a clean face, where a film that grows is crowded and rough. Energies are electronic, with no zero-point energy unless they say so. The slab is Mo24Si60, with its lowest 48 atoms held, in a cell of 1.24 nm² by 25 Å, with a dipole correction. Its k-mesh is 2×2 shifted for structures and 3×3 for energies, which are extrapolated from a Gaussian smearing of 0.2 eV. Each energy had a search for lower electronic states. rev-vdW-DF2's also tested for a magnet, and the other methods have spin only where it found one. Wavenumbers are with the slab held still, so by the reduced mass the stretch of a bond to one of its atoms is too low, by up to about half where that atom is much the lighter. Reactants and products are each at their lowest found, and apart, from runs that aren't among those timed here. Free molecules and solids were relaxed in rev-vdW-DF2 too, in cells and meshes of their own, and each method has one cutoff for them and the slab. Atoms count as bonded within 1.22 times the sum of their covalent radii plus 0.1 Å, and hollows of different stacking aren't told apart.", "search": "The learned potential PET-MAD began 18 scans and 40 guesses with the bonds half made, and refined the lowest, which it also tried at 24 other places. Another learned potential climbed from 32 copies of the lowest tops. DFT tried 1 of the lowest paths, and a lower one may exist. Moves between sites and conformers are taken to be faster than the step. One calculator jumped between all these structures, which is the likely cause of any warning on its trajectory's energy.", "known_errors": ["Against 15 barriers of small molecules on Ru, Rh, Ir and NiAl, derived from measurements (three are those of functionals that match molecular beams, one of them RPBE), the mean absolute error was 0.41 eV (46% of the mean size) in rev-vdW-DF2, 0.50 (55%) in r²SCAN+rVV10, 0.35 (39%) in optB88-vdW and 0.16 (18%) in RPBE. On average rev-vdW-DF2 put the 7 from the gas 0.56 eV (77%) too low, the 5 splittings on the surface 0.29 eV (31%) too low and the 3 recombinations 0.28 eV (22%) too high. In rev-vdW-DF2, 29 differences between them of over 0.2 eV (0.87 on average) were 58% off, and 86% had the right sign. So rev-vdW-DF2 missed our pass mark (0.2 eV and 25%, with differences under 50% off and 85% right in sign). RPBE met it. Trends between faces are barely tested. No measured case had a halogen, a precursor or a large ligand, or was on Mo or a silicide.", "A random 162 steps were searched again on PET-MAD alone, about three times as hard and from another seed. In rev-vdW-DF2 its top was over 0.1 eV lower (about 14% of a typical barrier) in 24, and that much higher in 11. Only 10 of the lower ones were converged saddles that lead to the products, and those were at most 0.5 eV lower.", "As a test of the program alone, VASP made r²SCAN+rVV10 single points on the same structures for 1099 steps of smaller fragments without spin. Its barriers differed from our DFT code's by a mean 0.004 eV (0.6% of their mean size), and by at most 0.03."], "outcome": "The top is a saddle that was converged on DFT's forces, with a negative curvature along its mode. DFT relaxations from its two sides gave the structures before and after it. Those could stop at 0.05 eV/Å, so either may be a shelf and no true minimum.", "top_above_the_reactants_eV": {"rev-vdW-DF2": 0.97, "r²SCAN+rVV10": 1.05, "optB88-vdW": 0.99, "RPBE": 0.98, "range": "0.08 eV, 8% of their mean size (0.08 eV without RPBE)"}, "top_above_the_free_molecule_eV": {"rev-vdW-DF2": -1.35, "r²SCAN+rVV10": -1.54, "optB88-vdW": -1.25, "RPBE": -0.66, "range": "0.88 eV, 73% of their mean size (0.29 eV without RPBE)", "signs": "agree"}, "reaction_energy_eV": {"rev-vdW-DF2": -0.24, "r²SCAN+rVV10": -0.24, "optB88-vdW": -0.28, "RPBE": -0.26, "range": "0.04 eV, 16% of their mean size (0.04 eV without RPBE)", "signs": "agree"}, "rates": {"about": "By transition-state theory, at kT/h over the highest in free energy of the top and the two sides, with no tunnelling, diffusion or count of equivalent paths. Where two fragments meet, a constant is per site, and is to be multiplied by both coverages. The adsorbate's atoms vibrate harmonically on a rigid slab, with imaginary modes and those under 50 cm⁻¹ raised to that, which understates the entropy of what is loosely bound.", "°C": [200, 300, 400], "forward": {"rev-vdW-DF2_zero_point_change_to_the_top_eV": -0.15, "rev-vdW-DF2_prefactor_over_the_top_at_300_°C_per_s": "1.2e+13", "log10_rate_constant_per_s": {"rev-vdW-DF2": [4.3, 5.9, 7.0], "r²SCAN+rVV10": [3.4, 5.2, 6.4], "optB88-vdW": [4.1, 5.7, 6.9], "RPBE": [4.1, 5.8, 6.9], "range": [0.9, 0.7, 0.6], "range_without_RPBE": [0.9, 0.7, 0.6]}}, "backward": {"rev-vdW-DF2_zero_point_change_to_the_top_eV": -0.06, "rev-vdW-DF2_prefactor_over_the_top_at_300_°C_per_s": "1.2e+13", "log10_rate_constant_per_s": {"rev-vdW-DF2": [0.7, 2.9, 4.5], "r²SCAN+rVV10": [-0.1, 2.3, 3.9], "optB88-vdW": [0.1, 2.4, 4.1], "RPBE": [0.5, 2.7, 4.3], "range": [0.8, 0.6, 0.6], "range_without_RPBE": [0.8, 0.6, 0.6]}}, "from_the_gas": {"about": "Of an ideal gas that is trapped at every collision, and then either leaves or takes this step, on 15 sites a nm².", "collisions_per_site_and_s_at_10_Pa": [16000.0, 14000.0, 13000.0], "log10_chance_per_collision": {"rev-vdW-DF2": [0.0, 0.0, 0.0], "r²SCAN+rVV10": [0.0, 0.0, 0.0], "optB88-vdW": [0.0, 0.0, 0.0], "RPBE": [0.0, 0.0, 0.0], "range": [0.0, 0.0, 0.0], "range_without_RPBE": [0.0, 0.0, 0.0]}}}, "in_rev-vdW-DF2": {"apart": {"C2H2*": "C to 1 Mo and 1 Si (×2)", "CHC*": "C to 1 Mo and 2 Si; C to 1 Mo and 1 Si", "H*": "H to 1 Si"}, "along_the_path": {"before": {"eV_against_the_top_on_the_structures_mesh": -0.96, "parting_C1–H2_Å": 1.11, "bonded": "C to 1 Mo and 1 Si (×2)"}, "top": {"eV_against_the_top_on_the_structures_mesh": 0.0, "parting_C1–H2_Å": 1.77, "bonded": "C to 1 Mo and 2 Si; H to 1 Si; C to 1 Mo and 1 Si"}, "after": {"eV_against_the_top_on_the_structures_mesh": -0.83, "parting_C1–H2_Å": 2.72, "bonded": "C to 1 Mo and 2 Si; H to 1 Si; C to 1 Mo and 1 Si"}}, "at_the_top": {"bonds_to_the_slab_Å": {"C1–Si(s)": [1.82, 2.41], "C1–Mo(s)": [2.2], "H2–Si(s)": [1.57], "C3–Si(s)": [1.87], "C3–Mo(s)": [2.32]}, "own_bonds_Å": {"C1–C3": 1.41, "C3–H4": 1.1}, "bader_charge_e": -2.25, "bader_charges_e": {"C1": -1.06, "H2": -0.44, "C3": -0.81, "H4": 0.06}, "work_function_eV": {"clean": 4.58, "with_it": 4.5}, "d_band_centre_of_the_bonded_atoms_when_clean_eV": -0.28, "largest_move_of_a_slab_atom_Å": 0.71, "wavenumbers_cm-1": "875i 268 341 443 494 594 739 748 1098 1227 1723 3010", "structure_Å": "C1 0.00 0.00 0.66; H2 1.52 0.37 1.47; C3 -0.26 -1.34 1.04; H4 0.36 -1.84 1.79; Mo(s) 0.43 -1.14 -1.17; Si(s) -0.57 1.41 -0.35; Si(s) 2.33 0.28 0.12; Si(s) -1.51 -2.29 0.02"}}, "notes": ["No barrier was sought between the gas and its adsorbed state."], "run_times": ["a search for a fragment's poses with the learned potential PET-MAD (88 atoms): 133 s on 16 vCPUs (AMD EPYC).", "a search for a step's saddles with the learned potential PET-MAD (88 atoms): 746 s on 16 vCPUs (AMD EPYC).", "rev-vdW-DF2 search for a saddle and its ends in our DFT code, with the learned potential PET-MAD choosing the steps (88 atoms): 500 s on 16 vCPUs (AMD EPYC).", "rev-vdW-DF2 relaxation of a slab in our DFT code (84 atoms): 23 s on 16 vCPUs (AMD EPYC).", "rev-vdW-DF2 single point on a slab in our DFT code, with a search for lower electronic states, 3 runs (84 to 88 atoms): 16 to 386 s each on 16 vCPUs (AMD EPYC).", "r²SCAN+rVV10 single point on a slab in our DFT code, with a search for lower electronic states, 2 runs (84 to 88 atoms): 92 to 106 s each on 16 vCPUs (AMD EPYC).", "optB88-vdW single point on a slab in our DFT code, with a search for lower electronic states, 2 runs (84 to 88 atoms): 29 to 49 s each on 16 vCPUs (AMD EPYC).", "RPBE single point on a slab in our DFT code, with a search for lower electronic states, 2 runs (84 to 88 atoms): 41 s each on 16 vCPUs (AMD EPYC).", "searches for saddles and their ends with a learned potential, and not DFT (88 atoms): 23 s on one shared H100.", "rev-vdW-DF2 force constants of an adsorbate by finite differences in our DFT code (88 atoms): 389 s on 16 vCPUs (AMD EPYC)."]}